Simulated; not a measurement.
{"formula": "Sc2Pd3Cu3", "space_group": "Pmmm", "property": "Bader charges", "method": {"name": "r²SCAN, with Bader's analysis of the density", "program": "our DFT code", "known_error": "In our tests on over 100 crystals, our DFT code's and VASP's mean charges of an element differed by 0.01 e in the median, and by about 0.3 e at most, in perchlorates, where our DFT code's match a calculation with all the electrons."}, "notes": ["Sites are numbered by element in the order of the structure's list, and are given only where an element's atoms differ by 0.05 e or more.", "A Bader charge is not an oxidation state: in a salt it's usually smaller, and in an alloy it also counts how the atoms share the space.", "Our own script averages the atoms' charges, and gives any maximum of the density on a bond between two like atoms of a non-metal or metalloid to those atoms.", "Electrons between the atoms, as in an electride, count as an atom's unless the density has a maximum there."], "values": {"mean_charges_e": {"Sc": 1.64, "Pd": -0.81, "Cu": -0.28}, "charges_of_unlike_sites_e": {"Pd1": -0.78, "Pd2": -0.73, "Pd3": -0.91, "Cu1": -0.38, "Cu2": -0.24}, "mean_basin_volumes_Å3": {"Sc": 9.9, "Pd": 18.7, "Cu": 14.3}}, "structure": {"cell": {"a": 3.954, "b": 3.991, "c": 7.519}, "sites": [["Sc", "2q", 0, 0, 0.2475], ["Pd", "1b", 0.5, 0, 0], ["Pd", "1e", 0, 0.5, 0], ["Pd", "1g", 0, 0.5, 0.5], ["Cu", "1d", 0.5, 0, 0.5], ["Cu", "2t", 0.5, 0.5, 0.2558]], "relaxed_in": "r²SCAN", "starting_structure": "a calculated one from the Alexandria database"}, "ground_state": {"method": "r²SCAN", "program": "our DFT code", "energy_above_hull_meV_per_atom": 90, "magnetic_order": "none"}, "run_times": {"this_property": ["Our DFT code, r²SCAN single point with Bader charges (8 atoms, 800 k-points): 56 s on 4 vCPUs (Intel Xeon)."]}}